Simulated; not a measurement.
{"material": "Sr(001) on ZrN(001) (rock salt structure)", "family": "metal films on conducting carbides and nitrides", "design": {"metal": "Sr(001)", "substrate": "ZrN(001)"}, "interface": "Sr(001) on ZrN(001) (rock salt structure)", "metal_structure": "fcc", "model": "A clean film on a clean face, at 0 K. It is strained to a common cell with at least six of its atoms to a layer, and never to a smaller one or a multiple of that, even where the two lattices match, so it usually meets the face at many different sites. The work of adhesion is the work to part them, or twice the metal's surface energy if that is less. The contact angle follows from it by the Young–Dupré equation.", "method": "r²SCAN+rVV10 with PAW at 450 eV, in the DFT code. The learned potential PET-MAD searched for the face's reconstruction and the film's placing, and DFT relaxed the lowest that it found, with the ceramic's lower half held and the film's outer layers rigid. There is no dipole correction. Each material's crystal and surface energy, and an insulator's band edges, were calculated once beforehand, and aren't among this design's timed runs.", "check_against_measurements": {"summary": "The work of adhesion was compared with published wetting, mostly read at second hand (Samsonov 1980, Xiao 1996, Nicholas 1998, Frage 2002, and others). Nearly all is of liquid drops, whose works were divided by 0.78, the median ratio of the liquids' measured tensions to the calculated surface energies. Only six pairs on these crystals were scored, too few for a verdict. Changes between Ag, Cu, Co and Ni on TiN were 0.89 J/m² off, against 1.68 for predicting none. The one change of substrate was 2.7 J/m² off, against a single doubtful angle for Co on ZrN, so the least change is supported only for a change of metal. On TiN and TiC, Ag, Cu, Co and Sn came out 0.5 to 1.2 J/m² too high. Pairs that reacted in the laboratory or were disputed were left out, though some are allowed here, such as Co on TiC. The angle was not scored, and the height is unchecked. Those six are all on the rock salt structure. Two that were found later, Cu on Mo₂C and Ag on Ti₂SnC, were missed by 0.1 and 0.2 J/m². The second was calculated to wet fully, so its value is just twice silver's surface energy. The other structures are unchecked, as are films of Sb, Bi and compounds.", "properties": {"work of adhesion": {"bar": "missed, with an error in a change of 1.30 J/m² where at most 0.45 was allowed, on 4 independent changes where 8 were needed", "least_change_taken_as_resolved": "1.5 J/m²"}}}, "caution": "Some of these results are doubtful; see the notes after them.", "work_of_adhesion_J_per_m2": 0.84, "work_to_part_J_per_m2": 0.89, "work_to_part_before_sides_relax_J_per_m2": 1.12, "work_to_part_by_PET_MAD_J_per_m2": 0.65, "given_back_as_sides_relax_J_per_m2": {"film": 0.16, "ceramic": 0.07}, "contact_angle_degrees": 0, "metal_surface_energy_J_per_m2": 0.42, "ceramic_surface_energy_mean_of_both_faces_J_per_m2": 1.92, "first_layer_above_highest_ceramic_atom_angstrom": 2.81, "first_layer_to_nearest_ceramic_atom": {"Sr–Zr": {"least_angstrom": 3.37, "mean_angstrom": 3.49, "film_atoms": 7, "film_atoms_near_the_least": 7, "near_means_within_angstrom": 0.35}, "Sr–N": {"least_angstrom": 2.8, "mean_angstrom": 2.88, "film_atoms": 7, "film_atoms_near_the_least": 7, "near_means_within_angstrom": 0.35}}, "in_the_top_angstrom_of_a_cell_of_the_bare_face": "1 N and 1 Zr", "area_angstrom2": 125.7, "film_principal_strains": [0.0434, -0.0644], "angle_as_laid_between_film_shortest_in_plane_bond_and_face_shortest_repeat_degrees": 26.6, "k_mesh": [3, 2, 1], "structure_relaxed_by_PET_MAD": {"cell_angstrom": [[-9.71, 0.0, 0.0], [-3.237, -12.946, 0.0], [0.0, 0.0, 30.286]], "elements": ["Zr", "Zr", "Zr", "Zr", "Zr", "Zr", "Zr", "Zr", "Zr", "Zr", "Zr", "Zr", "N", "N", "N", "N", "N", "N", "N", "N", "N", "N", "N", "N", "Zr", "Zr", "Zr", "Zr", "Zr", "Zr", "Zr", "Zr", "Zr", "Zr", "Zr", "Zr", "N", "N", "N", "N", "N", "N", "N", "N", "N", "N", "N", "N", "Zr", "Zr", "Zr", "Zr", "Zr", "Zr", "Zr", "Zr", "Zr", "Zr", "Zr", "Zr", "N", "N", "N", "N", "N", "N", "N", "N", "N", "N", "N", "N", "Zr", "Zr", "Zr", "Zr", "Zr", "Zr", "Zr", "Zr", "Zr", "Zr", "Zr", "Zr", "N", "N", "N", "N", "N", "N", "N", "N", "N", "N", "N", "N", "Sr", "Sr", "Sr", "Sr", "Sr", "Sr", "Sr", "Sr", "Sr", "Sr", "Sr", "Sr", "Sr", "Sr", "Sr", "Sr", "Sr", "Sr", "Sr", "Sr", "Sr", "Sr", "Sr", "Sr", "Sr", "Sr", "Sr", "Sr"], "positions_angstrom": [[-8.092, -8.092, 5.649], [-8.092, -4.855, 5.649], [-8.092, -1.618, 5.649], [-4.855, -8.092, 5.649], [-4.855, -4.855, 5.649], [-4.855, -1.618, 5.649], [-8.092, -11.328, 5.649], [-11.328, -8.092, 5.649], [-1.618, -4.855, 5.649], [-1.618, -1.618, 5.649], [-4.855, -11.328, 5.649], [-11.328, -11.328, 5.649], [-9.709, -6.474, 5.5], [-9.709, -3.237, 5.5], [-9.709, -0.0, 5.5], [-6.473, -6.474, 5.5], [-6.473, -3.237, 5.5], [-6.473, -0.0, 5.5], [-9.709, -9.71, 5.5], [-3.236, -6.474, 5.5], [-3.236, -3.237, 5.5], [-3.236, -0.0, 5.5], [-6.473, -9.71, 5.5], [-3.236, -9.71, 5.5], [-9.71, -9.71, 7.828], [-9.71, -6.473, 7.828], [-9.71, -3.236, 7.828], [-6.473, -9.71, 7.828], [-6.473, -6.473, 7.828], [-6.473, -3.236, 7.828], [-6.473, 0.0, 7.828], [-3.236, -9.71, 7.828], [-3.236, -6.473, 7.828], [-3.236, -3.236, 7.828], [-3.236, 0.0, 7.828], [0.0, 0.0, 7.828], [-8.091, -8.091, 7.828], [-8.091, -4.855, 7.828], [-8.091, -1.618, 7.828], [-4.855, -8.091, 7.828], [-4.855, -4.855, 7.828], [-4.855, -1.618, 7.828], [-8.091, -11.328, 7.828], [-11.328, -8.091, 7.828], [-1.618, -4.855, 7.828], [-1.618, -1.618, 7.828], [-4.855, -11.328, 7.828], [-11.328, -11.328, 7.828], [-8.092, -8.1, 10.093], [-8.081, -4.847, 10.08], [-8.092, -1.615, 10.122], [-4.853, -8.086, 10.122], [-4.844, -4.864, 10.114], [-4.858, -1.61, 10.089], [-8.11, -11.327, 10.12], [-11.329, -8.094, 10.122], [-1.627, -4.853, 10.089], [-1.611, -1.615, 10.113], [-4.845, -11.329, 10.095], [-11.328, -11.325, 10.132], [-9.703, -6.469, 10.162], [-9.705, -3.235, 10.183], [0.007, -0.001, 10.193], [-6.467, -6.474, 10.184], [-6.462, -3.237, 10.173], [-6.478, 0.002, 10.195], [-9.712, -9.71, 10.202], [-3.232, -6.476, 10.192], [-3.232, -3.233, 10.176], [-3.234, 0.005, 10.177], [-6.472, -9.714, 10.177], [-3.232, -9.706, 10.192], [-9.715, -9.696, 12.411], [-9.682, -6.446, 12.273], [-9.712, -3.262, 12.349], [-6.481, -9.725, 12.315], [-6.49, -6.468, 12.352], [-6.448, -3.252, 12.311], [-6.484, -0.019, 12.383], [-3.247, -9.702, 12.363], [-3.227, -6.473, 12.384], [-3.226, -3.221, 12.324], [-3.24, 0.002, 12.324], [-0.005, -0.009, 12.377], [-8.091, -8.074, 12.433], [-8.089, -4.859, 12.423], [-8.069, -1.653, 12.483], [-4.877, -8.106, 12.487], [-4.837, -4.845, 12.507], [-4.85, -1.618, 12.4], [-8.094, -11.335, 12.512], [-11.301, -8.058, 12.488], [-1.601, -4.855, 12.426], [-1.63, -1.617, 12.501], [-4.852, -11.326, 12.41], [-11.353, -11.325, 12.483], [-11.528, -1.402, 15.371], [-14.157, -4.706, 15.371], [-15.014, -8.422, 15.307], [-17.854, -11.539, 15.324], [-17.442, -2.109, 15.31], [-10.877, -7.556, 15.32], [-11.937, -11.217, 15.394], [-8.497, -0.323, 18.836], [-10.836, -4.042, 18.51], [-13.093, -7.658, 18.763], [-15.278, -11.324, 18.606], [-14.489, -1.975, 18.579], [-16.897, -5.851, 18.375], [-19.09, -9.569, 18.687], [-11.484, -1.199, 21.753], [-13.796, -4.898, 21.753], [-16.108, -8.596, 21.753], [-18.42, -12.295, 21.753], [-17.495, -3.048, 21.753], [-10.097, -6.747, 21.753], [-12.409, -10.446, 21.753], [-8.479, -0.274, 24.786], [-10.791, -3.973, 24.786], [-13.102, -7.672, 24.786], [-15.414, -11.37, 24.786], [-14.49, -2.123, 24.786], [-16.801, -5.822, 24.786], [-19.113, -9.521, 24.786]]}, "structure_relaxed_by_DFT": {"cell_angstrom": [[-9.71, 0.0, 0.0], [-3.237, -12.946, 0.0], [0.0, 0.0, 30.286]], "elements": ["Zr", "Zr", "Zr", "Zr", "Zr", "Zr", "Zr", "Zr", "Zr", "Zr", "Zr", "Zr", "N", "N", "N", "N", "N", "N", "N", "N", "N", "N", "N", "N", "Zr", "Zr", "Zr", "Zr", "Zr", "Zr", "Zr", "Zr", "Zr", "Zr", "Zr", "Zr", "N", "N", "N", "N", "N", "N", "N", "N", "N", "N", "N", "N", "Zr", "Zr", "Zr", "Zr", "Zr", "Zr", "Zr", "Zr", "Zr", "Zr", "Zr", "Zr", "N", "N", "N", "N", "N", "N", "N", "N", "N", "N", "N", "N", "Zr", "Zr", "Zr", "Zr", "Zr", "Zr", "Zr", "Zr", "Zr", "Zr", "Zr", "Zr", "N", "N", "N", "N", "N", "N", "N", "N", "N", "N", "N", "N", "Sr", "Sr", "Sr", "Sr", "Sr", "Sr", "Sr", "Sr", "Sr", "Sr", "Sr", "Sr", "Sr", "Sr", "Sr", "Sr", "Sr", "Sr", "Sr", "Sr", "Sr", "Sr", "Sr", "Sr", "Sr", "Sr", "Sr", "Sr"], "positions_angstrom": [[-8.092, -8.092, 5.649], [-8.092, -4.855, 5.649], [-8.092, -1.618, 5.649], [-4.855, -8.092, 5.649], [-4.855, -4.855, 5.649], [-4.855, -1.618, 5.649], [-8.092, -11.328, 5.649], [-11.328, -8.092, 5.649], [-1.618, -4.855, 5.649], [-1.618, -1.618, 5.649], [-4.855, -11.328, 5.649], [-11.328, -11.328, 5.649], [-9.709, -6.474, 5.5], [-9.709, -3.237, 5.5], [-9.709, -0.0, 5.5], [-6.473, -6.474, 5.5], [-6.473, -3.237, 5.5], [-6.473, -0.0, 5.5], [-9.709, -9.71, 5.5], [-3.236, -6.474, 5.5], [-3.236, -3.237, 5.5], [-3.236, -0.0, 5.5], [-6.473, -9.71, 5.5], [-3.236, -9.71, 5.5], [-9.71, -9.71, 7.828], [-9.71, -6.473, 7.828], [-9.71, -3.236, 7.828], [-6.473, -9.71, 7.828], [-6.473, -6.473, 7.828], [-6.473, -3.236, 7.828], [-6.473, 0.0, 7.828], [-3.236, -9.71, 7.828], [-3.236, -6.473, 7.828], [-3.236, -3.236, 7.828], [-3.236, 0.0, 7.828], [0.0, 0.0, 7.828], [-8.091, -8.091, 7.828], [-8.091, -4.855, 7.828], [-8.091, -1.618, 7.828], [-4.855, -8.091, 7.828], [-4.855, -4.855, 7.828], [-4.855, -1.618, 7.828], [-8.091, -11.328, 7.828], [-11.328, -8.091, 7.828], [-1.618, -4.855, 7.828], [-1.618, -1.618, 7.828], [-4.855, -11.328, 7.828], [-11.328, -11.328, 7.828], [-8.091, -8.103, 10.095], [-8.079, -4.846, 10.079], [-8.096, -1.616, 10.143], [-4.856, -8.085, 10.145], [-4.844, -4.867, 10.139], [-4.857, -1.616, 10.085], [-8.113, -11.33, 10.143], [-11.331, -8.097, 10.141], [-1.628, -4.853, 10.091], [-1.61, -1.617, 10.136], [-4.848, -11.326, 10.094], [-11.328, -11.325, 10.149], [-9.706, -6.471, 10.137], [-9.708, -3.242, 10.175], [0.002, 0.002, 10.172], [-6.477, -6.477, 10.178], [-6.468, -3.235, 10.155], [-6.481, -0.004, 10.174], [-9.715, -9.707, 10.187], [-3.232, -6.476, 10.174], [-3.236, -3.232, 10.156], [-3.238, 0.003, 10.157], [-6.475, -9.714, 10.155], [-3.239, -9.71, 10.169], [-9.711, -9.698, 12.419], [-9.679, -6.441, 12.287], [-9.72, -3.264, 12.377], [-6.486, -9.735, 12.339], [-6.495, -6.462, 12.38], [-6.443, -3.25, 12.334], [-6.487, -0.023, 12.387], [-3.251, -9.694, 12.372], [-3.232, -6.477, 12.388], [-3.23, -3.22, 12.345], [-3.24, 0.005, 12.344], [-0.005, -0.013, 12.384], [-8.091, -8.071, 12.378], [-8.098, -4.856, 12.356], [-8.06, -1.661, 12.471], [-4.891, -8.114, 12.477], [-4.829, -4.842, 12.492], [-4.858, -1.613, 12.327], [-8.099, -11.342, 12.502], [-11.296, -8.058, 12.472], [-1.607, -4.86, 12.366], [-1.639, -1.612, 12.491], [-4.842, -11.331, 12.348], [-11.367, -11.321, 12.469], [-11.534, -1.413, 15.32], [-14.156, -4.71, 15.329], [-15.07, -8.398, 15.278], [-17.858, -11.57, 15.293], [-17.46, -2.156, 15.305], [-10.797, -7.504, 15.281], [-11.971, -11.195, 15.368], [-8.496, -0.328, 18.79], [-10.826, -4.04, 18.44], [-13.078, -7.66, 18.695], [-15.269, -11.321, 18.567], [-14.48, -1.963, 18.538], [-16.86, -5.799, 18.366], [-19.087, -9.551, 18.638], [-11.481, -1.194, 21.71], [-13.793, -4.893, 21.71], [-16.105, -8.592, 21.71], [-18.416, -12.291, 21.71], [-17.492, -3.044, 21.71], [-10.094, -6.742, 21.71], [-12.406, -10.441, 21.71], [-8.476, -0.269, 24.742], [-10.787, -3.968, 24.742], [-13.099, -7.667, 24.742], [-15.411, -11.366, 24.742], [-14.486, -2.119, 24.742], [-16.798, -5.818, 24.742], [-19.11, -9.517, 24.742]]}, "work_of_adhesion_is_capped": "The calculated work to part is larger than the metal's own work of cohesion, so the work of adhesion is the latter. The work to part is the interface's, and a margin of under about 0.1 J/m² doesn't settle which would break first.", "notes_on_the_results": {"warnings": ["The first layer's atoms have moved sideways against one another by 0.8 Å in rms, so that layer has turned or rearranged under the rest of the film, and the results are for that structure. In PET-MAD this placing takes 0.65 J/m² to part, against a median of 0.64 for all 16."]}, "run_times": ["search of a film's placings with PET-MAD (124 atoms): 125 s on 16 vCPUs (AMD EPYC).", "r²SCAN+rVV10 relaxation of a slab, 5 runs (28 to 124 atoms): 46 to 427 s each on 16 vCPUs (AMD EPYC)."]}